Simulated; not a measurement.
{"formula": "RhPdZnGa", "space_group": "F-43m", "property": "orbital make-up of the electronic states", "method": {"name": "r²SCAN, with Löwdin's projections of the states", "program": "our DFT code", "known_error": "In our tests on 61 crystals, our DFT code and VASP agreed within 0.05 eV on a centre and 1 point on a share nine times in ten, but another choice of orbitals often changes a share by 10 to 60% of itself, and typically moves a centre by 0.1 eV, or by 0.3 for an early metal's d and 0.7 for a metal's p."}, "notes": ["Our DFT code projects the states on free atoms' orbitals, made orthogonal by Löwdin's method, and our own script averages over energy, so counts and shares are approximate.", "A shell's centre is the mean energy of the middle 80% of its filled states, over all its element's atoms, and its marks are the means around their 10% and 90% points. Its count includes its share of the bonds, so a formally empty shell has one too.", "In our tests against measurement (in arXiv:1505.05245 and arXiv:2007.11150), r²SCAN put the d states of Zn and Cd 1.6 to 3.2 eV too high.", "Energies are from the Fermi level, and states are counted down to −12 eV, or −17 for Zn 3d, Ga 4s and Ga 4p. A shell may have gaps between its marks, so its centre is a mean and needn't be a level. Weight in a distant band can pull a mark far out, and the centre too.", "Densities of states are of both spins, and are converged to about 5%, except beside narrow peaks and in dips. Those at the Fermi level are averaged over about 0.1 eV, so beside a steep edge they take in its tail.", "The rest of the states lies in shells that aren't named, such as most elements' outer s, or in no orbital, as between the atoms. Most metals' empty p shells aren't projected on, so their neighbours' counts and shares take in part of that weight."], "structure": {"cell": {"a": 6.031}, "sites": [["Rh", "4a", 0, 0, 0], ["Pd", "4b", 0.5, 0.5, 0.5], ["Zn", "4c", 0.25, 0.25, 0.25], ["Ga", "4d", 0.75, 0.75, 0.75]], "relaxed_in": "r²SCAN", "starting_structure": "a calculated one from the Alexandria database"}, "values": {"filled_shells": {"Rh 4d": {"electrons_per_atom": 8.6, "centre_eV": -2.8, "lower_mark_eV": -5.4, "upper_mark_eV": -1.5}, "Pd 4d": {"electrons_per_atom": 9.4, "centre_eV": -3.96, "lower_mark_eV": -6.1, "upper_mark_eV": -2.2}, "Zn 3d": {"electrons_per_atom": 10.0, "centre_eV": -7.79, "lower_mark_eV": -8.0, "upper_mark_eV": -6.8}, "Ga 4s": {"electrons_per_atom": 1.2, "centre_eV": -7.81, "lower_mark_eV": -9.7, "upper_mark_eV": -3.2}, "Ga 4p": {"electrons_per_atom": 2.4, "centre_eV": -4.42, "lower_mark_eV": -7.6, "upper_mark_eV": -1.2}}, "states_at_the_fermi_level_per_eV_per_atom": 0.46, "mean_states_per_eV_per_atom_in_ranges_from_the_fermi_level": {"−1.5 to 0 eV": 0.28, "−0.3 to 0 eV": 0.31, "0 to 0.3 eV": 0.54, "0 to 1.5 eV": 0.38}, "shares_at_the_fermi_level_percent": {"Rh 4d": 38, "Ga 4p": 24, "Pd 4d": 19, "Ga 4s": 2, "the rest": 16}, "states_at_the_fermi_level_per_eV_per_atom_of_its_element": {"Rh 4d": 0.7, "Pd 4d": 0.35, "Zn 3d": 0.008, "Ga 4s": 0.037, "Ga 4p": 0.45}}, "ground_state": {"method": "r²SCAN", "program": "our DFT code", "energy_above_hull_meV_per_atom": 43, "magnetic_order": "none"}, "notes_on_the_results": {"notes": ["Within 1.5 eV of the Fermi level the density of states, per eV and atom and averaged over about 0.1 eV, is highest (0.55) at +0.10 eV. Within 1.5 eV of the Fermi level it is lowest (0.15) at −0.70 eV."]}, "run_times": {"this_property": ["Our DFT code, r²SCAN single point with density of states (4 atoms, 10×10×10 k-mesh, 19×19×19 k-mesh for the density of states): 31 s on 4 vCPUs (Intel Xeon)."]}}